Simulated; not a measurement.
{"formula": "Cs2Zn3Te4", "space_group": "Ibam", "property": "relaxed structure and formation energy", "method": {"name": "r²SCAN+rVV10", "program": "dft"}, "notes": ["A learned potential took the relaxation's first steps, and DFT finished it. No distortion of lower symmetry was looked for, except any that an order of spins or orbitals brings, so the crystal may be unstable against one.", "The values with spin–orbit coupling rest on a further run, with no atom moved. All the others leave it out.", "The hull is built from a list of measured and predicted phases of these elements, in the same method. Most of those were relaxed by a learned potential and then loosely by DFT, which in a few left the potential's cell as it was.", "A label such as Zn1 counts that element's sites, in the structure's order.", "The formation energy is relative to bcc Cs, hcp Zn and trigonal Te.", "Our list of phases has no other structure of this formula, so none was compared.", "The gap in r²SCAN+rVV10 is typically 20 to 30% too narrow, by our tests.", "With spin–orbit coupling a gap in r²SCAN+rVV10 is usually too narrow, so it needn't be nearer the real one than the gap without."], "structure": {"cell": {"a": 6.375, "b": 12.622, "c": 15.197}, "sites": [["Cs", "8j", 0.2313, 0.3779, 0], ["Zn", "4a", 0, 0, 0.25], ["Zn", "8g", 0, 0.2682, 0.25], ["Te", "16k", 0.2275, 0.1301, 0.1501]], "relaxed_in": "r²SCAN+rVV10", "before_relaxation": {"source": "a calculated one from the Open Quantum Materials Database", "space_group": "Ibam", "cell": {"a": 6.537, "b": 12.907, "c": 15.356}, "sites": [["Cs", "8j", 0.2303, 0.378, 0], ["Zn", "4a", 0, 0, 0.25], ["Zn", "8g", 0, 0.2698, 0.25], ["Te", "16k", 0.2229, 0.132, 0.1513]]}}, "values": {"formation_energy_eV_per_atom": -0.86, "energy_above_hull_meV_per_atom": 0, "cohesive_energy_eV_per_atom": 2.71, "band_gap_eV": 2.07, "gap_is_direct": false, "least_direct_gap_eV": 2.15, "density_g_per_cm3": 5.28, "volume_Å3_per_atom": 33.97, "magnetic_order": "none", "formation_energy_with_spin_orbit_eV_per_atom": -0.853, "band_gap_with_spin_orbit_eV": 1.81, "least_direct_gap_with_spin_orbit_eV": 1.94, "dimensions_of_bonding": 3, "is_polar": false, "nearest_neighbours_Å": {"Zn–Te": 2.64, "Cs–Te": 3.87}, "neighbours": {"Cs": "8 Te at 3.87 to 3.94 Å [CsTe₈ cube]", "Zn1": "4 Te at 2.67 Å [ZnTe₄ tetrahedron, angles 104 to 114°]", "Zn2": "4 Te (2 at 2.64 and 2 at 2.73 Å) and 2 Zn at 3.22 Å [ZnTe₄ tetrahedron, angles 101 to 122°]", "Te": "3 Zn (1 at 2.64, 1 at 2.67 and 1 at 2.73 Å) and 4 Cs at 3.87 to 3.94 Å"}, "lowest_mixture_of_other_formulas": [{"formula": "Cs2ZnTe2", "space_group": "Ibam", "share_of_atoms": 0.556, "formation_energy_eV_per_atom": -1.08, "structure_is_by_analogy": true}, {"formula": "ZnTe", "space_group": "F-43m", "share_of_atoms": 0.444, "formation_energy_eV_per_atom": -0.534, "structure_is_from": "the Materials Project"}], "energy_above_that_mixture_meV_per_atom": -22}, "notes_on_the_results": {"notes": ["Through its 4 Te, Zn1 shares edges with 2 Zn, and corners with 4 Zn (Zn–Te–Zn 109°). Through its 4 Te, Zn2 shares edges with 3 Zn, and corners with 2 Zn (Zn–Te–Zn 109°). That count leaves out Cs.", "The relaxed crystal is itself among the listed phases, one built by analogy with a form of Cs₂Cd₃Te₄.", "No moments survive from a start with parallel spins.", "The band gap is indirect, from Γ to the zone-boundary point k = (0, 0, 1). The least direct gap lies at the zone-boundary point k = (0, 0, 1). Here k is in the reciprocal axes of the conventional cell."], "on_the_method": {"known_error": "On compounds with a large volume per atom in our tests, it missed measured formation enthalpies by 0.06 eV per atom and volumes by 1.7% on average. Its competing phases and elements may have used any of our builds. Put on one zero, their energies agreed within 0.13 meV per atom in nine of ten, but about one magnetic run in fifty ended in another state."}}, "run_times": {"relaxation_and_ground_state": ["The learned potential PET-MAD, first guess at the structure, which DFT may not use (18 atoms): 13 s on 4 vCPUs (AMD EPYC).", "r²SCAN+rVV10 single point, 2 runs (18 atoms): 5 s (24 k-points, spin-polarised) and 16 s (81 k-points) on 16 vCPUs.", "r²SCAN+rVV10 single point (18 atoms, 12 k-points): 12 s on 4 vCPUs (Intel Xeon).", "r²SCAN+rVV10 relaxation (18 atoms, 24 k-points, 4 steps): 15 s on 16 vCPUs (Intel Xeon).", "r²SCAN+rVV10 single point with band energies, 2 runs (18 atoms, 24 k-points): 6 s (bands at 17 k-points) and 42 s (bands at 59 k-points) on 16 vCPUs.", "r²SCAN+rVV10+SOC single point with band energies, 2 runs (18 atoms, 12 k-points): 14 s (bands at 10 k-points) and 31 s (with a search for the band edges over many further k-points) on 16 vCPUs (Intel Xeon).", "Together these used 36 vCPU-minutes."]}}